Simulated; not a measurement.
{"formula": "CaPdSi", "space_group": "P2_13", "property": "plasma frequency and Fermi velocity", "method": {"name": "r²SCAN", "program": "The DFT code and BoltzTraP2 26.3.1", "known_error": "In our tests on 28 metals, its plasma frequencies missed the measured ones by 13% in the median and were mostly too high, most of all in the magnets Fe and FeSn, at 1.7 and 2.6 times the measured."}, "notes": ["BoltzTraP2 interpolated the bands from 60 irreducible k-points. The sums over the Fermi surface are at 300 K, without spin–orbit coupling. The plasma frequency is Drude's, unscreened. All electrons are taken to have one mean free path λ, which isn't calculated. Correlations that make electrons heavier are left out."], "caution": "The crystal's structure or ground state is in some doubt; see the notes after the results.", "structure": {"cell": {"a": 6.351}, "sites": [["Ca", "4a", 0.1228, 0.1228, 0.1228], ["Pd", "4a", 0.4164, 0.4164, 0.4164], ["Si", "4a", 0.8283, 0.8283, 0.8283]], "relaxed_in": "r²SCAN", "starting_structure": "a calculated one from the Alexandria database"}, "values": {"plasma_frequency_eV": 2.68, "rms_fermi_velocity_1e5_m_per_s": 5.21, "resistivity_times_mean_free_path_1e-16_ohm_m2": 36.7}, "ground_state": {"method": "r²SCAN", "program": "dft", "energy_above_hull_meV_per_atom": 44, "magnetic_order": "none"}, "notes_on_the_results": {"notes": ["On their own k-mesh, these sums have 0.22 states per eV and atom at the Fermi level.", "The remaining notes are on the crystal's structure and ground state.", "Another structure of this formula, one from the Materials Project in space group P2_1/c, lies 37 meV per atom below the crystal."]}, "run_times": {"this_property": ["r²SCAN single point with band energies (12 atoms, 250 k-points, bands at 35 k-points): 26 s on 4 vCPUs (Intel Xeon).", "r²SCAN single point with band energies, 2 runs (12 atoms, 250 k-points): 10 s (bands at 60 k-points) and 31 s (bands at 320 k-points) on 16 vCPUs (Intel Xeon).", "BoltzTraP2, band interpolation and Boltzmann transport, 2 runs (12 atoms, 6 bands): 5 s (35 irreducible k-points) and 5 s (60 irreducible k-points) on 4 vCPUs (Intel Xeon).", "Together these used 13 vCPU-minutes."]}}